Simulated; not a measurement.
{"formula": "Mg2TeO5", "space_group": "C2/c", "property": "Seebeck coefficient against doping and temperature", "of": {"carriers": "electrons"}, "method": {"name": "Boltzmann equation at a constant relaxation time, on r²SCAN's bands with spin–orbit coupling", "program": "The DFT code and BoltzTraP2 26.3.1", "known_error": "In our only tests with gaps over 1 eV in r²SCAN, on three oxides and TiCoSb, whose gaps reach 2.2 eV, it fell short of all 14 measured coefficients, typically by a third."}, "notes": ["BoltzTraP2 interpolated the bands from 172 k-points that symmetry leaves distinct, and misses further points near the edges by about 1 meV.", "Each mass is that of one parabolic band with as many electrons and the same conductivity or Seebeck coefficient.", "The values without an axis are for grains of all orientations side by side. In so low a symmetry the axes are the conductivity's principal ones, which are found anew at each doping and temperature.", "While one sign of carrier conducts, the coefficient depends on how the relaxation time changes with energy, and not on its length. The second set of values has scattering in proportion to the density of states, which in doped crystals missed measurements by more, nearly always falling short, and sometimes had the wrong sign.", "The highest power factor is sought among the dopings of 10¹⁷ to 10²¹ per cm³ that give the coefficient the carriers' own sign, and leave the Fermi level within 0.5 eV of the gap.", "Doping only moves the Fermi level in the static crystal's bands, which is crude at 10²¹ per cm³. Phonon drag and polarons are left out, and whether the crystal can be so doped or so heated isn't calculated.", "The remaining notes are on the crystal's structure and ground state.", "The gap in r²SCAN is typically 20 to 30% too narrow, by our tests."], "caution": "Some of these results are doubtful; see the notes after them.", "structure": {"cell": {"a": 10.36, "b": 5.153, "c": 7.182, "beta": 112.34}, "sites": [["Mg", "8f", 0.1356, 0.4837, 0.2354], ["Te", "4a", 0, 0, 0], ["O", "4e", 0, 0.8192, 0.25], ["O", "8f", 0.0775, 0.3189, 0.4562], ["O", "8f", 0.1778, 0.1403, 0.1425]], "relaxed_in": "r²SCAN", "starting_structure": "a calculated one from the Alexandria database"}, "values": {"net_doping_per_cm3": [1e+18, 1e+19, 1e+20, 1e+21], "seebeck_coefficient_microvolt_per_K": {"300 K": [-395, -205, -65, null], "600 K": [-486, -291, -120, null], "900 K": [-542, -345, -163, null]}, "seebeck_coefficient_with_scattering_by_density_of_states_microvolt_per_K": {"300 K": [-344, -160, -37, null], "600 K": [-433, -239, -76, null], "900 K": [-484, -288, -110, null]}, "seebeck_coefficient_by_axis_microvolt_per_K": {"best conducting": {"300 K": [-396, -206, -66, null], "600 K": [-487, -292, -121, null], "900 K": [-543, -346, -164, null]}, "second": {"300 K": [-395, -206, -65, null], "600 K": [-486, -291, -120, null], "900 K": [-543, -346, -165, null]}, "third": {"300 K": [-394, -205, -64, null], "600 K": [-485, -290, -118, null], "900 K": [-539, -342, -160, null]}}, "conductivity_over_relaxation_time_1e18_per_ohm_m_s": {"300 K": [0.059, 0.58, 5.3, null], "600 K": [0.055, 0.55, 5.1, null], "900 K": [0.052, 0.51, 4.8, null]}, "conductivity_over_relaxation_time_by_axis_1e18_per_ohm_m_s": {"best conducting": {"300 K": [0.065, 0.65, 6.0, null], "600 K": [0.062, 0.61, 5.8, null], "900 K": [0.058, 0.58, 5.5, null]}, "second": {"300 K": [0.06, 0.6, 5.5, null], "600 K": [0.057, 0.56, 5.3, null], "900 K": [0.053, 0.53, 5.0, null]}, "third": {"300 K": [0.051, 0.5, 4.5, null], "600 K": [0.047, 0.47, 4.3, null], "900 K": [0.044, 0.43, 4.1, null]}}, "fermi_level_above_the_conduction_band_bottom_eV": {"300 K": [-0.05, 0.02, 0.16, null], "600 K": [-0.16, -0.04, 0.14, null], "900 K": [-0.3, -0.11, 0.11, null]}, "conductivity_mass_in_electron_masses": {"300 K": [0.48, 0.49, 0.53, null], "600 K": [0.51, 0.51, 0.55, null], "900 K": [0.54, 0.55, 0.58, null]}, "seebeck_mass_in_electron_masses": {"300 K": [0.47, 0.47, 0.48, null], "600 K": [0.47, 0.47, 0.49, null], "900 K": [0.48, 0.49, 0.5, null]}, "highest_power_factor_over_relaxation_time_1e10_W_per_m_K2_s": {"300 K": 2.8, "600 K": 7.4, "900 K": 13}, "doping_at_that_power_factor_per_cm3": {"300 K": 3e+19, "600 K": 7e+19, "900 K": 1e+20}, "seebeck_coefficient_at_that_power_factor_microvolt_per_K": {"300 K": -136, "600 K": -139, "900 K": -140}, "gap_of_these_bands_eV": 3.28}, "ground_state": {"method": "r²SCAN", "program": "dft", "energy_above_hull_meV_per_atom": 10, "magnetic_order": "none"}, "notes_on_the_results": {"notes": ["The bands have a gap of 3.28 eV, against a gap of 3.27 eV without spin–orbit coupling.", "Within 0.3 eV of their bottom, the conduction bands have minima at Γ (one valley).", "A null Seebeck coefficient at one doping is where the Fermi level would lie over 0.5 eV beyond the gap, which wasn't calculated."]}, "run_times": {"this_property": ["r²SCAN+SOC single point with band energies, 3 runs (16 atoms, 60 k-points): from 8 s (bands at 14 k-points) to 30 s (bands at 126 k-points) on 16 vCPUs (Intel Xeon), summing to 68 s.", "BoltzTraP2, band interpolation and Boltzmann transport (16 atoms, 10 bands, 172 irreducible k-points): 6 s on 4 vCPUs (AMD EPYC).", "BoltzTraP2, band interpolation and search for valleys (16 atoms, 10 bands, 172 irreducible k-points): 3 s on 4 vCPUs (AMD EPYC).", "Together these used 19 vCPU-minutes."]}}